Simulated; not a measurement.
{"formula": "Sc2CuAu3", "space_group": "P4mm", "property": "orbital make-up of the electronic states", "method": {"name": "r²SCAN, with Löwdin's projections of the states", "program": "our DFT code", "known_error": "In our tests on 61 crystals, our DFT code and VASP agreed within 0.05 eV on a centre and 1 point on a share nine times in ten, but another choice of orbitals often changes a share by 10 to 60% of itself, and typically moves a centre by 0.1 eV, or by 0.3 for an early metal's d and 0.7 for a metal's p."}, "notes": ["Our DFT code projects the states on free atoms' orbitals, made orthogonal by Löwdin's method, and our own script averages over energy, so counts and shares are approximate.", "A shell's centre is the mean energy of the middle 80% of its filled states, over all its element's atoms, and its marks are the means around their 10% and 90% points. Its count includes its share of the bonds, so a formally empty shell has one too.", "Energies are from the Fermi level, and states are counted down to −12 eV, or −17 for Sc 3d. A shell may have gaps between its marks, so its centre is a mean and needn't be a level. Weight in a distant band can pull a mark far out, and the centre too.", "Densities of states are of both spins, and are converged to about 5%, except beside narrow peaks and in dips. Those at the Fermi level are averaged over about 0.1 eV, so beside a steep edge they take in its tail.", "The d shell of Sc is wide enough to take in part of the neighbours' states, so its weight in the filled states and at the Fermi level can be too high.", "These states are calculated without spin–orbit coupling, which would split Au 5d."], "caution": "Some of these results are doubtful; see the notes after them.", "structure": {"cell": {"a": 3.489, "c": 8.633}, "sites": [["Sc", "1a", 0, 0, 0], ["Sc", "1b", 0.5, 0.5, 0.4942], ["Cu", "1a", 0, 0, 0.3269], ["Au", "1a", 0, 0, 0.647], ["Au", "1b", 0.5, 0.5, 0.1747], ["Au", "1b", 0.5, 0.5, 0.8363]], "relaxed_in": "r²SCAN", "starting_structure": "a calculated one from the Open Quantum Materials Database"}, "values": {"filled_shells": {"Sc 3d": {"electrons_per_atom": 2.0, "centre_eV": -2.55, "lower_mark_eV": -6.0, "upper_mark_eV": -0.4}, "Cu 3d": {"electrons_per_atom": 9.7, "centre_eV": -2.9, "lower_mark_eV": -4.2, "upper_mark_eV": -2.4}, "Au 5d": {"electrons_per_atom": 9.6, "centre_eV": -5.05, "lower_mark_eV": -6.2, "upper_mark_eV": -3.5}}, "states_at_the_fermi_level_per_eV_per_atom": 0.32, "mean_states_per_eV_per_atom_in_ranges_from_the_fermi_level": {"−1.5 to 0 eV": 0.39, "−0.3 to 0 eV": 0.34, "0 to 0.3 eV": 0.33, "0 to 1.5 eV": 0.41}, "shares_at_the_fermi_level_percent": {"Sc 3d": 48, "Au 5d": 5, "Cu 3d": 1, "the rest": 46}, "states_at_the_fermi_level_per_eV_per_atom_of_its_element": {"Sc 3d": 0.46, "Cu 3d": 0.027, "Au 5d": 0.03}}, "ground_state": {"method": "r²SCAN", "program": "our DFT code", "energy_above_hull_meV_per_atom": 2, "magnetic_order": "none"}, "notes_on_the_results": {"notes": ["Within 1.5 eV of the Fermi level the density of states, per eV and atom and averaged over about 0.1 eV, is highest (1.02) at +1.45 eV. Within 1.5 eV of the Fermi level it is lowest (0.21) at +0.65 eV.", "The rest of the states lies in shells that aren't named, such as most elements' outer s, or in no orbital, as between the atoms. At the Fermi level it is so large that the named shells are a poor description. Most metals' empty p shells aren't projected on, so their neighbours' counts and shares take in part of that weight."]}, "run_times": {"this_property": ["Our DFT code, r²SCAN single point with density of states (6 atoms, 400 k-points, 2,888-point k-mesh for the density of states): 61 s on 4 vCPUs (AMD EPYC)."]}}